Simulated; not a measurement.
{"formula": "Mn2AuN", "space_group": "P2_1/m", "property": "Bader charges", "method": {"name": "r²SCAN, with Bader's analysis of the density", "program": "our DFT code", "known_error": "In our tests on over 100 crystals, our DFT code's and VASP's mean charges of an element differed by 0.01 e in the median, and by about 0.3 e at most, in perchlorates, where our DFT code's match a calculation with all the electrons."}, "notes": ["Sites are numbered by element in the order of the structure's list, and are given only where an element's atoms differ by 0.05 e or more.", "A Bader charge is not an oxidation state: in a salt it's usually smaller, and in an alloy it also counts how the atoms share the space.", "Our own script averages the atoms' charges, and gives any maximum of the density on a bond between two like atoms of a non-metal or metalloid to those atoms.", "Electrons between the atoms, as in an electride, count as an atom's unless the density has a maximum there.", "The values leave out spin–orbit coupling.", "The remaining notes are on the crystal's structure and ground state.", "r²SCAN can give a metal moments that are too large, or that the real one lacks, and can choose the wrong order.", "r²SCAN's large moments on Mn made several metals' volumes over 5% too large in our tests."], "structure": {"cell": {"a": 2.983, "b": 4.099, "c": 8.53, "beta": 93.53}, "sites": [["Mn", "2e", 0.2294, 0.25, 0.2403], ["Mn", "2e", 0.2434, 0.25, 0.5794], ["Au", "2e", 0.2437, 0.25, 0.9063], ["N", "2e", 0.7362, 0.25, 0.408]], "relaxed_in": "r²SCAN", "starting_structure": "a calculated one from the Alexandria database"}, "values": {"mean_charges_e": {"Mn": 1.14, "Au": -0.66, "N": -1.62}, "charges_of_unlike_sites_e": {"Mn1": 1.09, "Mn2": 1.19}, "mean_basin_volumes_Å3": {"Mn": 10.3, "Au": 20.9, "N": 10.7}}, "ground_state": {"method": "r²SCAN", "program": "our DFT code", "energy_above_hull_meV_per_atom": 28, "magnetic_order": "antiferromagnetic"}, "notes_on_the_results": {"notes": ["The remaining notes are on the crystal's structure and ground state.", "The crystal's relaxation began in space group Pmmn with 8 atoms in the primitive cell, and didn't keep that symmetry."]}, "run_times": {"this_property": ["Our DFT code, r²SCAN single point with Bader charges (16 atoms, 420 k-points, spin-polarised): 64 s on 16 vCPUs (AMD EPYC)."]}}